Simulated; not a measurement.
{"formula": "ZrTiCu4", "space_group": "P4/mmm", "property": "magnetic ground state among collinear orders", "method": {"name": "r²SCAN", "program": "dft", "known_error": "On metals with no moment on V to Ni or in an f shell in our tests, it told rightly whether a magnet has a net moment or is an antiferromagnet in 4 of 7, gave moments to 7 of 18 that have no magnetic order, and made weak magnets' moments several times too large. Its competing phases and elements may have used any of our builds. Put on one zero, their energies agreed within 0.13 meV per atom in nine of ten, but about one magnetic run in fifty ended in another state."}, "notes": ["The moments are spins alone, and a site's is that within a sphere whose radius is about 0.4 of its atom's shortest bond.", "The polarisation is averaged over about 0.1 eV.", "r²SCAN can give a metal moments that are too large, or that the real one lacks, and can choose the wrong order."], "caution": "Some of these results are doubtful; see the notes after them.", "structure": {"cell": {"a": 3.193, "c": 8.366}, "sites": [["Zr", "1a", 0, 0, 0], ["Ti", "1d", 0.5, 0.5, 0.5], ["Cu", "2g", 0, 0, 0.3359], ["Cu", "2h", 0.5, 0.5, 0.1933]], "relaxed_in": "r²SCAN", "starting_structure": "a calculated one from the Alexandria database"}, "values": {"magnetic_order": "ferromagnetic", "kind_of_order_is_decided_in_this_method": false, "net_moment_μB_per_formula_unit": 0.27, "magnetisation_T": 0.038, "site_moments_μB": {"Zr": -0.15, "Ti": 0.41}, "spin_polarisation_at_fermi_level_percent": 15, "list_of_orders": [{"order": "parallel spins", "energy_meV_per_magnetic_atom": 0}, {"order": "the ground state's order", "energy_meV_per_magnetic_atom": 4.8}, {"order": "spins opposed in 1/4 of the Ti–Ti pairs at 3.19 Å", "energy_meV_per_magnetic_atom": 13.5}]}, "ground_state": {"method": "r²SCAN", "program": "dft", "energy_above_hull_meV_per_atom": 63}, "notes_on_the_results": {"notes": ["By their coarse meshes of k-points, the list's energies can be several meV off.", "The magnetic order is undecided, since the lowest states are too close to rank with confidence. The values are for one of them.", "This is the lowest state found from nine collinear starts. The list's distances and energies, per Ti, are from rougher runs with fewer k-points, on the structure relaxed from parallel spins. With the two compared states relaxed and with the full k-points, the best other state lies 2.7 meV per Ti higher. The list leaves out further states, from +30 up."]}}